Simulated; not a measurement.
{"formula": "ScZr5C6", "space_group": "C2/m", "property": "plasma frequency and Fermi velocity", "method": {"name": "r²SCAN", "program": "The DFT code and BoltzTraP2 26.3.1", "known_error": "In our tests on 28 metals, its plasma frequencies missed the measured ones by 13% in the median and were mostly too high, most of all in the magnets Fe and FeSn, at 1.7 and 2.6 times the measured."}, "notes": ["BoltzTraP2 interpolated the bands from 433 irreducible k-points. The sums over the Fermi surface are at 300 K, without spin–orbit coupling. The plasma frequency is Drude's, unscreened. All electrons are taken to have one mean free path λ, which isn't calculated. Correlations that make electrons heavier are left out."], "structure": {"cell": {"a": 5.763, "b": 9.979, "c": 5.761, "beta": 109.49}, "sites": [["Sc", "2a", 0, 0, 0], ["Zr", "2d", 0, 0.5, 0.5], ["Zr", "4g", 0, 0.3331, 0], ["Zr", "4h", 0, 0.1661, 0.5], ["C", "4i", 0.2521, 0, 0.7483], ["C", "8j", 0.2484, 0.3321, 0.7491]], "relaxed_in": "r²SCAN", "starting_structure": "a calculated one from the Alexandria database"}, "values": {"plasma_frequency_eV": 4.34, "rms_fermi_velocity_1e5_m_per_s": 6.34, "resistivity_times_mean_free_path_1e-16_ohm_m2": 17.5, "lowest_plasma_frequency_eV": 4.25, "highest_plasma_frequency_eV": 4.42, "resistivity_times_mean_free_path_along_best_axis_1e-16_ohm_m2": 16.8, "resistivity_times_mean_free_path_along_worst_axis_1e-16_ohm_m2": 18.7}, "ground_state": {"method": "r²SCAN", "program": "dft", "energy_above_hull_meV_per_atom": 28, "magnetic_order": "none"}, "notes_on_the_results": {"notes": ["The plasma frequency is 4.42 eV at 5° from c, 4.35 at 5° from the normal to the bc plane and 4.25 along b, with a root mean square of 4.34. On their own k-mesh, these sums have 0.23 states per eV and atom at the Fermi level.", "The resistivity times λ is 16.8 × 10⁻¹⁶ Ω m² at 3° from c, 17.3 at 3° from the normal to the bc plane and 18.7 along b, with a harmonic mean of 17.5."]}, "run_times": {"this_property": ["r²SCAN single point with band energies, 3 runs (12 atoms, 288 k-points): from 12 s (bands at 150 k-points) to 15 s (bands at 320 k-points) on 16 vCPUs (AMD EPYC), summing to 39 s.", "BoltzTraP2, band interpolation and Boltzmann transport, 2 runs (12 atoms): 6 s (5 bands, 150 irreducible k-points) and 7 s (6 bands, 433 irreducible k-points) on 4 vCPUs (Intel Xeon).", "Together these used 11 vCPU-minutes."]}}